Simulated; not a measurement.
{"formula": "Rb2LiGeBr5", "space_group": "Cmc2_1", "property": "band gap", "method": {"name": "HSE06, without phonons or spin–orbit coupling, but for the values that name the coupling", "program": "dft", "known_error": "In our tests on 31 oxides and halides of Zn, Cd, Ga, In, Ge, Sn or Sb, HSE06's gap was nearly always narrower than the measured one, by 0.55 eV on average."}, "notes": ["HSE06's band edges were sought on its k-mesh, at points where the ground state's bands lie at or near their edges, and where its own levels pointed to a narrower gap. So a place that symmetry doesn't fix is usually taken from those bands, and is only rough.", "Coordinates of k are in the reciprocal axes of the conventional cell."], "structure": {"cell": {"a": 4.297, "b": 19.478, "c": 13.543}, "sites": [["Rb", "4a", 0, 0.1026, 0], ["Rb", "4a", 0, 0.1283, 0.3843], ["Li", "4a", 0, 0.4362, 0.2302], ["Ge", "4a", 0, 0.2133, 0.6672], ["Br", "4a", 0, 0.0588, 0.634], ["Br", "4a", 0, 0.2775, 0.0301], ["Br", "4a", 0, 0.3071, 0.3076], ["Br", "4a", 0, 0.3461, 0.6878], ["Br", "4a", 0, 0.4994, 0.3853]], "relaxed_in": "r²SCAN+rVV10", "starting_structure": "a calculated one from the Alexandria database"}, "values": {"band_gap_eV": 3.24, "gap_type": "indirect", "valence_top_at": "near k = (0.29, 0.98, 0)", "conduction_bottom_at": "zone-boundary point k = (0, 1, 0)", "least_direct_gap_eV": 3.53, "least_direct_gap_at": "zone-boundary point k = (0, 1, 0)", "band_gap_with_spin_orbit_eV": 3.21}, "ground_state": {"method": "r²SCAN+rVV10", "program": "dft", "energy_above_hull_meV_per_atom": 26, "band_gap_eV": 2.69, "magnetic_order": "none"}, "notes_on_the_results": {"notes": ["The gap with spin–orbit coupling is HSE06's, less the 0.03 eV that the coupling takes from the gap in r²SCAN on this structure."]}, "run_times": {"this_property": ["HSE06 single point with band energies (18 atoms, 20 k-points, bands at 4 k-points): 26 s on 32 vCPUs (Intel Xeon).", "r²SCAN single point, 2 runs (18 atoms): 24 s (20 k-points) and 73 s (80 k-points) on 4 vCPUs (Intel Xeon).", "r²SCAN single point with band energies, 2 runs (18 atoms, 20 k-points): 21 s (bands at 55 k-points) and 24 s (bands at 19 k-points) on 16 vCPUs (Intel Xeon).", "r²SCAN single point with band energies (18 atoms, 20 k-points, bands at 14 k-points): 48 s on 4 vCPUs (Intel Xeon).", "r²SCAN+SOC single point with band energies (18 atoms, 20 k-points, with a search for the band edges over many further k-points): 71 s on 16 vCPUs (AMD EPYC).", "Together these used 54 vCPU-minutes.", "Of these, the runs added for a study of the band edges with spin–orbit coupling (methods run: r²SCAN, r²SCAN+SOC) used 41 vCPU-minutes.", "A calculation may also rest on runs that weren't added for it."]}}